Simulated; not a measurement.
{"formula": "HgInBr", "space_group": "P4/nmm", "property": "plasma frequency and Fermi velocity", "method": {"name": "r²SCAN+rVV10", "program": "The DFT code and BoltzTraP2 26.3.1", "known_error": "In our tests on 28 metals, its plasma frequencies missed the measured ones by 13% in the median and were mostly too high, most of all in the magnets Fe and FeSn, at 1.7 and 2.6 times the measured."}, "notes": ["BoltzTraP2 interpolated the bands from 4720 irreducible k-points. The sums over the Fermi surface are at 300 K, without spin–orbit coupling. The plasma frequency is Drude's, unscreened. All electrons are taken to have one mean free path λ, which isn't calculated. Correlations that make electrons heavier are left out."], "caution": "The crystal's structure or ground state is in some doubt; see the notes after the results.", "values": {"plasma_frequency_eV": 2.94, "rms_fermi_velocity_1e5_m_per_s": 9.77, "resistivity_times_mean_free_path_1e-16_ohm_m2": 59.2, "lowest_plasma_frequency_eV": 0.39, "highest_plasma_frequency_eV": 3.59, "resistivity_times_mean_free_path_along_best_axis_1e-16_ohm_m2": 39.9, "resistivity_times_mean_free_path_along_worst_axis_1e-16_ohm_m2": null}, "structure": {"origin_choice": 2, "cell": {"a": 4.286, "c": 9.975}, "sites": [["Hg", "2c", 0.25, 0.25, -0.013], ["In", "2c", 0.25, 0.25, 0.3034], ["Br", "2c", 0.25, 0.25, 0.6113]], "relaxed_in": "r²SCAN+rVV10", "starting_structure": "a calculated one from the Alexandria database"}, "ground_state": {"method": "r²SCAN+rVV10", "program": "dft", "energy_above_hull_meV_per_atom": 67, "magnetic_order": "none"}, "notes_on_the_results": {"notes": ["The plasma frequency is 3.59 eV in the ab plane and 0.39 along c, with a root mean square of 2.94. On their own k-mesh, these sums have 0.11 states per eV and atom at the Fermi level.", "The resistivity times λ is 39.9 × 10⁻¹⁶ Ω m² in the ab plane and 1700 along c, with a harmonic mean of 59.2. A product of over 999 isn't given as a value, since it is only rough, and the k-mesh's noise can make it far too low.", "The remaining notes are on the crystal's structure and ground state.", "The crystal's relaxation moved far from the starting structure."]}, "run_times": {"this_property": ["r²SCAN+rVV10 single point with band energies (6 atoms, 256 k-points, bands at 50 k-points): 18 s on 4 vCPUs (Intel Xeon).", "r²SCAN+rVV10 single point with band energies, 11 runs (6 atoms, 256 k-points): from 8 s (bands at 320 k-points) to 52 s (bands at 2,360 k-points) on 16 vCPUs (Intel Xeon), summing to 4.0 min.", "BoltzTraP2, band interpolation and Boltzmann transport, 5 runs (6 atoms, 3 bands): from 5 s (126 irreducible k-points) to 25 s (1,771 irreducible k-points) on 4 vCPUs (AMD EPYC), summing to 49 s.", "BoltzTraP2, band interpolation and Boltzmann transport (6 atoms, 3 bands, 4,720 irreducible k-points): 98 s on 32 vCPUs (AMD EPYC).", "Together these used 2.0 vCPU-hours."]}}